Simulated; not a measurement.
{"formula": "CoMnFeS4", "space_group": "P4_122", "property": "plasma frequency and Fermi velocity", "method": {"name": "r²SCAN", "program": "The DFT code and BoltzTraP2 26.3.1", "known_error": "In our tests on 28 metals, its plasma frequencies missed the measured ones by 13% in the median and were mostly too high, most of all in the magnets Fe and FeSn, at 1.7 and 2.6 times the measured."}, "notes": ["BoltzTraP2 interpolated the bands from 1960 irreducible k-points. The sums over the Fermi surface are at 300 K, without spin–orbit coupling. The plasma frequency is Drude's, unscreened. All electrons are taken to have one mean free path λ, which isn't calculated. Correlations that make electrons heavier are left out.", "These are the figures of the magnetic order that is given, and can change much with that order.", "The remaining notes are on the crystal's structure and ground state.", "Without a U, r²SCAN can turn an insulating sulfide or selenide with moments into a metal, as r²SCAN did GaV₄S₈ in our tests, though most such metals had no gap in HSE06 either.", "r²SCAN can give a metal moments that are too large, or that the real one lacks, and can choose the wrong order."], "values": {"plasma_frequency_eV": 1.72, "rms_fermi_velocity_1e5_m_per_s": 1.88, "resistivity_times_mean_free_path_1e-16_ohm_m2": 38.5, "lowest_plasma_frequency_eV": 1.7, "highest_plasma_frequency_eV": 1.72, "resistivity_times_mean_free_path_along_best_axis_1e-16_ohm_m2": 37.6, "resistivity_times_mean_free_path_along_worst_axis_1e-16_ohm_m2": 39.0, "spin_polarisation_of_current_percent": 68}, "structure": {"cell": {"a": 6.972, "c": 9.841}, "sites": [["Co", "4c", 0.2477, 0.2477, 0.375], ["Mn", "4a", 0, 0.2536, 0], ["Fe", "4b", 0.5, 0.2539, 0], ["S", "8d", 0.0121, 0.25, 0.7537], ["S", "8d", 0.2503, 0.4948, 0.9962]], "relaxed_in": "r²SCAN", "starting_structure": "a calculated one from the Open Quantum Materials Database"}, "ground_state": {"method": "r²SCAN", "program": "dft", "energy_above_hull_meV_per_atom": 60, "magnetic_order": "ferrimagnetic"}, "notes_on_the_results": {"notes": ["The plasma frequency is 1.72 eV in the ab plane and 1.70 along c, with a root mean square of 1.72.", "The resistivity times λ is 39.0 × 10⁻¹⁶ Ω m² in the ab plane and 37.6 along c, with a harmonic mean of 38.5.", "The mean plasma frequency is 1.57 eV for the majority spin and 0.69 eV for the minority spin, which add in squares. In these sums the two spins have 0.21 and 0.34 states per eV and atom, with root-mean-square velocities of 2.76 and 0.96 × 10⁵ m/s. With one relaxation time, the current's spin polarisation is 68%, in favour of the majority spin."]}, "run_times": {"this_property": ["r²SCAN single point with band energies, 28 runs (28 atoms, 245 k-points, spin-polarised): from 48 s (bands at 24 k-points) to 4.8 min (bands at 218 k-points) on 16 vCPUs (AMD EPYC), summing to 93 min.", "BoltzTraP2, band interpolation and Boltzmann transport, 6 runs (28 atoms, 24 bands): from 4 s (24 irreducible k-points) to 45 s (1,960 irreducible k-points) on 4 vCPUs (AMD EPYC), summing to 79 s.", "Together these used 25 vCPU-hours."]}}